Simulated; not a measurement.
{"formula": "FeCo8Ir2", "space_group": "C2/m", "property": "band gap", "method": {"name": "HSE06, without phonons or spin–orbit coupling", "program": "dft", "known_error": "In our tests HSE06 closed several narrow gaps, of up to 0.3 eV, and an optical one of 0.75 eV. A zero can also be false where the real crystal has a lower symmetry."}, "notes": ["The remaining notes are on the crystal's structure and ground state.", "r²SCAN puts the magnetic metals Cr, Fe and Co too low in energy beside many of their compounds, so one that has been made can seem unstable, most of all where that element is among its competing phases.", "r²SCAN can give a metal moments that are too large, or that the real one lacks, and can choose the wrong order."], "values": {"band_gap_eV": 0.0}, "structure": {"cell": {"a": 12.96, "b": 3.623, "c": 5.718, "beta": 105.81}, "sites": [["Fe", "2a", 0, 0, 0], ["Co", "4i", 0.0865, 0, 0.4563], ["Co", "4i", 0.179, 0, 0.91], ["Co", "4i", 0.3673, 0, 0.8261], ["Co", "4i", 0.4558, 0, 0.2765], ["Ir", "4i", 0.2741, 0, 0.3546]], "relaxed_in": "r²SCAN", "starting_structure": "a calculated one from the Alexandria database"}, "ground_state": {"method": "r²SCAN", "program": "dft", "energy_above_hull_meV_per_atom": 64, "band_gap_eV": 0.0, "band_gap_with_spin_orbit_eV": 0.0, "magnetic_order": "ferromagnetic"}, "notes_on_the_results": {"notes": ["Neither spin has a gap at the Fermi level in HSE06."]}, "run_times": {"this_property": ["HSE06 single point with band energies (11 atoms, 135 k-points, bands at 16 k-points, spin-polarised): 90 s on 16 vCPUs (AMD EPYC).", "HSE06 single point (11 atoms, 135 k-points, spin-polarised): 73 s on 16 vCPUs (AMD EPYC).", "Together these used 43 vCPU-minutes."]}}